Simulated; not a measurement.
{"formula": "Y3AlO6", "space_group": "R-3", "property": "Seebeck coefficient against doping and temperature", "of": {"carriers": "electrons"}, "method": {"name": "Boltzmann equation at a constant relaxation time, on r²SCAN's bands with spin–orbit coupling", "program": "The DFT code and BoltzTraP2 26.3.1", "known_error": "In our only tests with gaps over 1 eV in r²SCAN, on three oxides and TiCoSb, whose gaps reach 2.2 eV, it fell short of all 14 measured coefficients, typically by a third."}, "notes": ["BoltzTraP2 interpolated the bands from 157 k-points that symmetry leaves distinct, and misses further points near the edges by about 2 meV.", "Each mass is that of one parabolic band with as many electrons and the same conductivity or Seebeck coefficient.", "The values without an axis are for grains of all orientations side by side.", "While one sign of carrier conducts, the coefficient depends on how the relaxation time changes with energy, and not on its length. The second set of values has scattering in proportion to the density of states, which in doped crystals missed measurements by more, nearly always falling short, and sometimes had the wrong sign.", "Doping only moves the Fermi level in the static crystal's bands, which is crude at 10²¹ per cm³. Phonon drag and polarons are left out, and whether the crystal can be so doped or so heated isn't calculated.", "The remaining notes are on the crystal's structure and ground state.", "The gap in r²SCAN is typically 20 to 30% too narrow, by our tests."], "caution": "Some of these results are doubtful; see the notes after them.", "values": {"net_doping_per_cm3": [1e+18, 1e+19, 1e+20, 1e+21], "seebeck_coefficient_microvolt_per_K": {"300 K": [-688, -490, -296, -125], "600 K": [-765, -567, -369, -175], "900 K": [-798, -600, -402, -204]}, "seebeck_coefficient_with_scattering_by_density_of_states_microvolt_per_K": {"300 K": [-615, -417, -226, -76], "600 K": [-719, -520, -324, -146], "900 K": [-774, -576, -378, -190]}, "seebeck_coefficient_by_axis_microvolt_per_K": {"a": {"300 K": [-694, -496, -302, -131], "600 K": [-770, -572, -374, -178], "900 K": [-802, -603, -405, -207]}, "c": {"300 K": [-676, -478, -283, -114], "600 K": [-756, -558, -360, -168], "900 K": [-791, -592, -394, -197]}}, "conductivity_over_relaxation_time_1e18_per_ohm_m_s": {"300 K": [0.017, 0.17, 1.7, 15], "600 K": [0.014, 0.14, 1.4, 13], "900 K": [0.011, 0.11, 1.1, 11]}, "conductivity_over_relaxation_time_by_axis_1e18_per_ohm_m_s": {"a": {"300 K": [0.016, 0.16, 1.6, 16], "600 K": [0.014, 0.14, 1.4, 13], "900 K": [0.012, 0.12, 1.2, 11]}, "c": {"300 K": [0.018, 0.18, 1.7, 15], "600 K": [0.013, 0.13, 1.3, 12], "900 K": [0.011, 0.11, 1.1, 9.7]}}, "fermi_level_above_the_conduction_band_bottom_eV": {"300 K": [-0.14, -0.08, -0.02, 0.07], "600 K": [-0.34, -0.22, -0.1, 0.04], "900 K": [-0.56, -0.38, -0.2, -0.01]}, "conductivity_mass_in_electron_masses": {"300 K": [1.7, 1.7, 1.7, 1.8], "600 K": [2.1, 2.1, 2.1, 2.2], "900 K": [2.5, 2.5, 2.5, 2.7]}, "seebeck_mass_in_electron_masses": {"300 K": [4.5, 4.5, 4.6, 4.8], "600 K": [4.1, 4.1, 4.1, 3.8], "900 K": [3.5, 3.5, 3.5, 3.3]}, "highest_power_factor_over_relaxation_time_1e10_W_per_m_K2_s": {"300 K": 25, "600 K": 38, "900 K": 44}, "doping_at_that_power_factor_per_cm3": {"300 K": 8e+20, "600 K": 9e+20, "900 K": 1e+21}, "seebeck_coefficient_at_that_power_factor_microvolt_per_K": {"300 K": -144, "600 K": -181, "900 K": -204}, "gap_of_these_bands_eV": 5.27}, "structure": {"cell": {"a": 9.245, "c": 10.576}, "sites": [["Y", "18f", 0.042, 0.2681, 0.2023], ["Al", "3a", 0, 0, 0], ["Al", "3b", 0, 0, 0.5], ["O", "18f", 0.0273, 0.1809, 0.8911], ["O", "18f", 0.0284, 0.1955, 0.4033]], "relaxed_in": "r²SCAN", "starting_structure": "a calculated one from the Materials Project"}, "ground_state": {"method": "r²SCAN", "program": "dft", "energy_above_hull_meV_per_atom": 59, "magnetic_order": "none"}, "notes_on_the_results": {"notes": ["The bands have a gap of 5.27 eV, against a gap of 5.27 eV without spin–orbit coupling.", "Within 0.3 eV of their bottom, the conduction bands have minima at the zone-boundary point k = (0.5, 0.5, 0) (3 valleys), at a point near k = (0, 0, 0.15) (2 valleys, 0.09 eV higher), at Γ (one valley, 0.13 eV higher) and at the zone-boundary point k = (0.5, 0, 0.5) (3 valleys, 0.15 eV higher). Here k is in the reciprocal axes of the conventional cell. Valleys with a barrier of under 15 meV between them count as one.", "The highest power factor is sought among the dopings of 10¹⁷ to 10²¹ per cm³ that give the coefficient the carriers' own sign, and leave the Fermi level within 0.5 eV of the gap. At 900 K it is still rising at one of those limits.", "The remaining notes are on the crystal's structure and ground state.", "Another structure of this formula, one from the Materials Project in space group Cmc2_1, lies 43 meV per atom below the crystal."]}, "run_times": {"this_property": ["r²SCAN+SOC single point with band energies, 3 runs (20 atoms, 54 k-points): from 13 s (bands at 3 k-points) to 63 s (bands at 154 k-points) on 16 vCPUs (AMD EPYC), summing to 92 s.", "BoltzTraP2, band interpolation and Boltzmann transport (20 atoms, 21 bands, 157 irreducible k-points): 6 s on 4 vCPUs (AMD EPYC).", "BoltzTraP2, band interpolation and search for valleys (20 atoms, 21 bands, 157 irreducible k-points): 3 s on 4 vCPUs (AMD EPYC).", "Together these used 25 vCPU-minutes."]}}